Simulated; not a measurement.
{"formula": "C8H13NO3", "space_group": "P-1", "property": "electric field gradients and quadrupole couplings", "method": {"name": "r²SCAN+rVV10", "program": "dft", "known_error": "In our tests on 74 crystals, 83 quadrupole couplings of various elements lay typically 10% from the measured ones, and within 25% four times in five, though small ones can be far off."}, "notes": ["The gradients are for atoms at rest. Vzz is the tensor's principal value of largest size. A coupling is the size of eQVzz/h, for the isotope's tabulated quadrupole moment Q (Stone, IAEA, INDC(NDS)-0833, 2021). A site's number counts its element's sites in the structure's order.", "Our tests had no ²H, and no ¹⁴N in a molecule. Where water or a CH₃, NH₃ or NH₄ group turns, a measured coupling is an average, and can be far smaller.", "The remaining notes are on the crystal's structure and ground state.", "In a crystal of molecules, the gap in r²SCAN+rVV10 was typically 35 to 45% narrower than by G₀W₀ in our tests."], "caution": "Some of these results are doubtful; see the notes after them.", "values": {"sites": {"C1": {"Vzz_1e21_V_per_m2": 4.15, "asymmetry": 0.82}, "C2": {"Vzz_1e21_V_per_m2": 3.51, "asymmetry": 0.43}, "C3": {"Vzz_1e21_V_per_m2": 0.59, "asymmetry": 0.93}, "C4": {"Vzz_1e21_V_per_m2": -0.47, "asymmetry": 0.52}, "C5": {"Vzz_1e21_V_per_m2": -1.02, "asymmetry": 0.67}, "C6": {"Vzz_1e21_V_per_m2": -1.0, "asymmetry": 0.68}, "C7": {"Vzz_1e21_V_per_m2": 0.65, "asymmetry": 0.61}, "C8": {"Vzz_1e21_V_per_m2": 3.34, "asymmetry": 0.24}, "H1": {"Vzz_1e21_V_per_m2": 2.76, "asymmetry": 0.02, "isotope": "2H", "quadrupole_coupling_size_MHz": 0.191, "highest_NQR_line_MHz": 0.144}, "H2": {"Vzz_1e21_V_per_m2": 2.6, "asymmetry": 0.09, "isotope": "2H", "quadrupole_coupling_size_MHz": 0.18, "highest_NQR_line_MHz": 0.139}, "H3": {"Vzz_1e21_V_per_m2": 2.71, "asymmetry": 0.01, "isotope": "2H", "quadrupole_coupling_size_MHz": 0.187, "highest_NQR_line_MHz": 0.141}, "H4": {"Vzz_1e21_V_per_m2": 2.71, "asymmetry": 0.02, "isotope": "2H", "quadrupole_coupling_size_MHz": 0.187, "highest_NQR_line_MHz": 0.141}, "H5": {"Vzz_1e21_V_per_m2": 2.37, "asymmetry": 0.16, "isotope": "2H", "quadrupole_coupling_size_MHz": 0.164, "highest_NQR_line_MHz": 0.129}, "H6": {"Vzz_1e21_V_per_m2": 2.74, "asymmetry": 0.02, "isotope": "2H", "quadrupole_coupling_size_MHz": 0.189, "highest_NQR_line_MHz": 0.143}, "H7": {"Vzz_1e21_V_per_m2": 2.74, "asymmetry": 0.02, "isotope": "2H", "quadrupole_coupling_size_MHz": 0.189, "highest_NQR_line_MHz": 0.143}, "H8": {"Vzz_1e21_V_per_m2": 2.8, "asymmetry": 0.01, "isotope": "2H", "quadrupole_coupling_size_MHz": 0.194, "highest_NQR_line_MHz": 0.146}, "H9": {"Vzz_1e21_V_per_m2": 2.59, "asymmetry": 0.09, "isotope": "2H", "quadrupole_coupling_size_MHz": 0.179, "highest_NQR_line_MHz": 0.138}, "H10": {"Vzz_1e21_V_per_m2": 2.62, "asymmetry": 0.03, "isotope": "2H", "quadrupole_coupling_size_MHz": 0.181, "highest_NQR_line_MHz": 0.137}, "H11": {"Vzz_1e21_V_per_m2": 2.79, "asymmetry": 0.02, "isotope": "2H", "quadrupole_coupling_size_MHz": 0.193, "highest_NQR_line_MHz": 0.146}, "H12": {"Vzz_1e21_V_per_m2": 2.69, "asymmetry": 0.02, "isotope": "2H", "quadrupole_coupling_size_MHz": 0.186, "highest_NQR_line_MHz": 0.14}, "H13": {"Vzz_1e21_V_per_m2": 2.64, "asymmetry": 0.01, "isotope": "2H", "quadrupole_coupling_size_MHz": 0.183, "highest_NQR_line_MHz": 0.137}, "O1": {"Vzz_1e21_V_per_m2": -20.5, "asymmetry": 0.96, "isotope": "17O", "quadrupole_coupling_size_MHz": 12.7, "highest_NQR_line_MHz": 3.37}, "O2": {"Vzz_1e21_V_per_m2": -13.2, "asymmetry": 0.28, "isotope": "17O", "quadrupole_coupling_size_MHz": 8.17, "highest_NQR_line_MHz": 2.42}, "O3": {"Vzz_1e21_V_per_m2": 12.5, "asymmetry": 0.22, "isotope": "17O", "quadrupole_coupling_size_MHz": 7.72, "highest_NQR_line_MHz": 2.29}, "N": {"Vzz_1e21_V_per_m2": -10.8, "asymmetry": 0.97, "Vzz_axis": "at 32° to its shortest bond (to C)", "isotope": "14N", "quadrupole_coupling_size_MHz": 5.31, "highest_NQR_line_MHz": 5.27}}}, "structure": {"cell": {"a": 4.968, "b": 8.446, "c": 10.596, "alpha": 111.2, "beta": 101.44, "gamma": 93.61}, "sites": [["C", "2i", 0.0677, 0.4416, 0.3197], ["C", "2i", 0.1452, 0.3915, 0.181], ["C", "2i", 0.2954, 0.1811, 0.686], ["C", "2i", 0.3116, -0.0106, 0.6242], ["C", "2i", 0.315, 0.243, 0.8432], ["C", "2i", 0.4039, 0.9951, 0.1453], ["C", "2i", 0.4218, 0.0508, 0.302], ["C", "2i", 0.4356, 0.8095, 0.0855], ["H", "2i", 0.1018, 0.2101, 0.6349], ["H", "2i", 0.1548, 0.503, 0.1513], ["H", "2i", 0.1342, 0.9164, 0.6356], ["H", "2i", 0.1312, 0.1818, 0.8599], ["H", "2i", 0.2045, 0.5845, 0.513], ["H", "2i", 0.2118, 0.0205, 0.091], ["H", "2i", 0.2431, 0.9829, 0.3169], ["H", "2i", 0.3, 0.9468, 0.5127], ["H", "2i", 0.3538, 0.3554, 0.1933], ["H", "2i", 0.3205, 0.3817, 0.8908], ["H", "2i", 0.4082, 0.1879, 0.3471], ["H", "2i", 0.4645, 0.2525, 0.6671], ["H", "2i", 0.4217, 0.9298, 0.867], ["O", "2i", 0.0349, 0.7497, 0.9238], ["O", "2i", 0.1428, 0.6248, 0.6643], ["O", "2i", 0.2538, 0.5611, 0.4205], ["N", "2i", 0.2687, 0.689, 0.9832]], "relaxed_in": "r²SCAN+rVV10", "starting_structure": "a measured one from the Crystallography Open Database"}, "ground_state": {"method": "r²SCAN+rVV10", "program": "dft", "energy_above_hull_meV_per_atom": 205, "magnetic_order": "none"}, "notes_on_the_results": {"notes": ["By Löwdin's projections, N's p orbital along the axis of Vzz holds 1.53 electrons, and the two across it 1.06 each on average. These counts move charge from anions to cations, so they compare only between sites with like neighbours, and to about 0.03 electron. In our tests such counts followed large changes of a gradient, but not always those of about 10%.", "Where the asymmetry is near 1, Vzz's sign and axis say little.", "The remaining notes are on the crystal's structure and ground state.", "Its volume ends 6% smaller than in the measured structure from which it began. The calculation leaves out thermal and zero-point expansion."]}, "run_times": {"this_property": ["r²SCAN+rVV10 single point with electric field gradients (50 atoms, 112 k-points): 20 s on 16 vCPUs (AMD EPYC).", "r²SCAN+rVV10 single point (50 atoms, 112 k-points): 25 s on 16 vCPUs (AMD EPYC).", "Together these used 12 vCPU-minutes."]}}